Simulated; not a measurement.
{"property": "adsorption energy", "adsorbate": "Ge(dmamp)2", "adsorbate_name": "bis(1-dimethylamino-2-methyl-2-propoxo)germanium", "adsorbate_formula": "C12H28GeN2O2", "surface": "bare Cu(111)", "series": ["Adsorption of compounds of Ge on bare Cu(111), changing the ligands", "Adsorption of the compounds M(dmamp)2 on bare Cu(111), changing the central atom M"], "definition": "The energy of the slab with one adsorbate, less those of the relaxed clean slab and the free adsorbate, so that a negative one means binding. It has no zero-point, thermal or spin–orbit term.", "method": "Plane-wave PAW DFT, with a dipole correction and Gaussian smearing of 0.2 eV, extrapolated to none. r²SCAN+rVV10 relaxed the slabs at a cutoff of 570 eV with a shifted 2×2 mesh, and their energies are single points with a shifted 3×3 mesh. rev-vdW-DF2 and vdW-DF2 each relaxed the lowest structure and its references again, with no search of its own (so a looser form may be lower in it) and with the slab scaled to its own lattice, at 510 eV (570 for vdW-DF2). The free adsorbate is in a box, at Γ with 0.01 eV of smearing, relaxed from a conformer that the learned potential OrbMol chose. The DFT code's cutoffs are the middle of a smooth edge, and its single points have its search for lower electronic states. The slab's runs have no spin.", "slab": "The slab was cut from the bulk crystal, with 4 atomic layers. The lowest 2 are held at the bulk's places. Its pattern was then repeated in a wider cell. Its cell has 108 Cu, and one adsorbate on one side, which is 0.67 per nm².", "search": "The learned potential PET-MAD with D3 and another learned potential proposed poses from 240 starts and 48 further moves. DFT took a few steps in 10 trials, and went on to relax 4. The search was for the whole molecule, and didn't look for its reactions, whose products may lie much lower. Starts were put in contact, so a barrier may lie between the gas and a structure here.", "known_errors": "Against 16 measured energies of NH₃ and small organic molecules on Cu, Ag, Au and Pt, r²SCAN+rVV10 failed our check. It missed them by 0.22 eV on average (31% of their mean), always binding too strongly, and changes between like cases by 0.22 eV (42%). The other methods' errors in the energies were 11% in rev-vdW-DF2, 34% in vdW-DF2 and 55% in RPBE (4 cases). None of those adsorbates had Ge. Against the RPA on its own structures, on Cu, Ru, Mo and TiN, r²SCAN+rVV10 bound molecules more strongly by 0.42 eV on average (44%, in 38 cases), and atoms and radicals by 0.45 eV (12%, in 17). rev-vdW-DF2 did so by 21% and 13%. In 70 random cases, two searches that were at least as thorough as this one differed by over 0.05 eV in five (by up to 1.2 eV, or about 50%), and in a sixth only one of them found a minimum with the molecule whole. So a lower structure is missed in a few per cent or more. In 25 cases, 1.3 to 2 times the area moved the energy by 0.02 eV on average (1%), and 0.19 at most. On ten metallic faces two more held layers moved CO's and O's energies by 0.06 eV on average (2%), and by 0.13 at most.", "adsorption_energy_eV": {"r²SCAN+rVV10": -2.28, "rev-vdW-DF2": -1.71, "vdW-DF2": -1.03}, "agreement": "The 3 functionals agree on the sign. They span 1.25 eV, or 55% of r²SCAN+rVV10's value.", "log10_of_the_desorption_rate_per_s": {"about": "Only an estimate, which takes the binding energy for the barrier. Its prefactor of 1e16 per second is assumed, and could be off by two or three powers of ten. Each 0.1 eV of error in the energy is about another, and r²SCAN+rVV10 mostly binds too strongly, so the true rate is probably higher, and may lie outside the range. A reaction may come first.", "150 °C": {"r²SCAN+rVV10": -11, "range_over_the_functionals": [-11, 4]}, "300 °C": {"r²SCAN+rVV10": -4, "range_over_the_functionals": [-4, 7]}}, "in_r²SCAN+rVV10": {"geometry": {"about": "A bond here is a distance within 0.4 Å of the sum of two covalent radii, or 0.3 Å with H.", "binding": "Its Ge is bonded to 1 Cu of the surface; 1 of its O is bonded to 1 Cu of the surface.", "bonds_to_the_surface": {"adsorbate Ge (which had bonds to 1 N and 2 O) to surface Cu": {"ang": [2.33], "bond_index_ICOBI": [0.33]}, "adsorbate O (which had bonds to 1 C and 1 Ge) to surface Cu": {"ang": [2.31], "bond_index_ICOBI": [0.09]}}, "height_of_its_lowest_Ge_over_the_outermost_Cu_ang": 2.34, "its_most_changed_bonds_free_and_adsorbed_ang": {"Ge–N": [[2.288, 2.165]], "Ge–O": [[1.878, 1.812], [1.854, 1.844]], "C–H": [[1.092, 1.123], [1.1, 1.116], [1.1, 1.112], [1.091, 1.097]]}, "largest_move_in_the_slab_but_for_H_ang": {"Cu": 0.12}, "shortest_distance_to_its_periodic_images_ang": 2.84}, "parts_of_the_energy_eV": {"straining_the_slab": 0.07, "straining_the_adsorbate": 0.44, "between_its_periodic_images_without_the_slab": -0.04, "joining_the_two_in_those_shapes": -2.75}, "rVV10's_term_within_the_whole_eV": -1.13, "bader_charges_e": {"net_on_the_adsorbate's_atoms": 0.21, "at_its_closest_bonds_before_and_after": {"adsorbate Ge (which had bonds to 1 N and 2 O)": [1.22, 1.35], "adsorbate O (which had bonds to 1 C and 1 Ge)": [-1.21, -1.18], "surface Cu": [-0.03, -0.06]}}, "dipole_of_the_free_adsorbate_debye": 0.84, "work_function_clean_and_covered_eV": [4.94, 3.32], "d_band_centre_of_the_clean_site_from_the_fermi_level_eV": {"Cu": -2.6}, "other_relaxed_structures": [{"binding": "Its Ge is bonded to 2 Cu of the surface.", "closest_bonds": ["adsorbate Ge (which had bonds to 1 N and 2 O) to surface Cu, 2.36 Å", "adsorbate Ge (which had bonds to 1 N and 2 O) to surface Cu, 2.65 Å"], "energy_from_the_same_zero_eV": -2.28}, {"binding": "Its Ge is bonded to 1 Cu of the surface; 1 of its N is bonded to 1 Cu of the surface; 1 of its O is bonded to 1 Cu of the surface.", "closest_bonds": ["adsorbate Ge (which had bonds to 1 N and 2 O) to surface Cu, 2.33 Å", "adsorbate N (which had bonds to 3 C) to surface Cu, 2.39 Å"], "energy_from_the_same_zero_eV": -2.26}, {"binding": "Its Ge is bonded to 1 Cu of the surface; 1 of its H is bonded to 1 Cu of the surface; 1 of its N is bonded to 1 Cu of the surface.", "closest_bonds": ["adsorbate Ge (which had bonds to 1 N and 2 O) to surface Cu, 2.33 Å", "adsorbate H (which had bonds to 1 C) to surface Cu, 1.91 Å"], "energy_from_the_same_zero_eV": -2.2}], "structure": {"about": "In Å, from the slab's nearest atom, with z along the outward normal.", "cell_ang": [[13.081, 0.0, 0.0], [-6.541, 11.329, 0.0], [0.0, 0.0, 30.0]], "adsorbate": ["Ge 0.60 2.65 2.35", "O 2.23 3.52 2.39", "C 2.64 4.19 3.59", "C 3.71 3.36 4.28", "C 3.21 5.56 3.24", "C 1.40 4.29 4.53", "N 0.12 4.19 3.79", "C -0.21 5.45 3.10", "C -0.98 3.84 4.70", "H 3.32 2.37 4.53", "H 4.06 3.85 5.19", "H 4.56 3.24 3.60", "H 4.08 5.43 2.59", "H 2.50 6.20 2.71", "H 3.53 6.08 4.15", "H 1.41 5.23 5.09", "H 1.41 3.45 5.22", "H -0.25 6.28 3.81", "H 0.54 5.67 2.33", "H -1.18 5.35 2.61", "H -0.74 2.92 5.21", "H -1.90 3.72 4.12", "H -1.13 4.65 5.43", "O 0.66 1.56 3.80", "C 0.89 0.15 3.94", "C 2.26 -0.21 3.38", "C 0.85 -0.11 5.44", "C -0.16 -0.70 3.21", "N -1.48 -0.77 3.80", "C -2.21 -1.92 3.35", "C -2.26 0.44 3.61", "H 3.04 0.39 3.85", "H 2.30 -0.01 2.30", "H 2.49 -1.26 3.53", "H 1.64 0.46 5.93", "H -0.12 0.18 5.85", "H 1.00 -1.17 5.65", "H 0.23 -1.72 3.16", "H -0.22 -0.35 2.15", "H -1.64 -2.84 3.53", "H -3.17 -1.99 3.86", "H -2.43 -1.88 2.25", "H -2.43 0.65 2.53", "H -3.24 0.33 4.09", "H -1.74 1.29 4.05"], "nearest_atoms_of_the_slab": ["Cu 0.00 0.00 0.00", "Cu 2.23 3.83 0.10", "Cu -0.02 2.54 0.10", "Cu -2.19 -1.25 -0.01", "Cu 0.00 5.07 -0.03", "Cu -2.20 1.27 0.01", "Cu 2.20 -1.25 -0.02", "Cu 2.19 1.27 -0.01", "Cu 4.40 5.07 -0.02", "Cu 2.19 6.35 -0.03", "Cu -2.17 -3.75 -0.01", "Cu -2.18 6.32 -0.01", "Cu -4.36 -2.49 0.00", "Cu 0.01 7.58 -0.01", "Cu 0.01 -2.51 -0.01", "Cu 4.38 0.02 0.00", "Cu -2.19 3.80 0.01", "Cu -4.37 0.02 0.00", "Cu 4.39 2.53 0.00", "Cu 6.56 6.32 0.01", "Cu -4.36 2.54 0.01"]}}, "as_the_other_functionals_relaxed_it": {"rev-vdW-DF2": {"lattice_longer_by_percent": 1.3, "binding": "Its Ge is bonded to 1 Cu of the surface.", "bond_from_its_Ge_to_Cu_ang": 2.38}, "vdW-DF2": {"lattice_longer_by_percent": 5.4, "binding": "Its Ge is bonded to 1 Cu of the surface.", "bond_from_its_Ge_to_Cu_ang": 2.62}}, "orbital_levels_from_the_vacuum_eV": {"about": "An empty level within 1.2 eV of the vacuum is left out.", "r²SCAN+rVV10": {"free_adsorbate": {"highest_filled": -4.51}}}, "runs_below": "They are those on the slab with its adsorbate, and any that ran out of memory. The references' had like inputs, and are left out with their warnings. The first steps were stopped after six on purpose, which the DFT code can call a failure.", "run_times": ["relaxations with a learned potential, and not DFT (153 atoms): 55 s on one shared H100.", "search for poses with the learned potential PET-MAD-S 1.6.0 and D3 (153 atoms): 2,281 s on 16 vCPUs (AMD EPYC).", "r²SCAN+rVV10 first steps from several poses in the DFT code, 3 runs (153 atoms): 1,634 to 3,377 s each on 8 vCPUs (AMD EPYC, Intel Xeon).", "r²SCAN+rVV10 relaxation, 4 runs (153 atoms): 596 to 1,569 s each on 8 vCPUs (AMD EPYC, Intel Xeon).", "r²SCAN+rVV10 single point, 4 runs (153 atoms): 605 to 1,906 s each on 16 vCPUs (AMD EPYC).", "rev-vdW-DF2 relaxation (153 atoms): 567 s on 8 vCPUs (AMD EPYC).", "rev-vdW-DF2 single point (153 atoms): 99 s on 32 vCPUs (AMD EPYC).", "run in the DFT code that needed more memory: 141 s on 8 vCPUs (AMD EPYC).", "vdW-DF2 relaxation (153 atoms): 372 s on 16 vCPUs (AMD EPYC).", "vdW-DF2 single point (153 atoms): 143 s on 32 vCPUs (AMD EPYC)."]}